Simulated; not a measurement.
{"formula": "Cu2GaAlTe4", "space_group": "I-4", "property": "point defect", "of": {"defect": "interstitial H"}, "method": {"name": "r²SCAN+rVV10 supercell at one k-point, searched from several starting structures in PBEsol, corrected for its size, and set against HSE06's band edges", "program": "VASP 6.6.1, with our DFT code for the band edges and the permittivity, and pydefect 0.10.1 for the correction", "known_error": "Hydrogen's levels were 0.07 eV from measured ones on average in eight semiconductors; formation energies were 0.5 eV off for Schottky and Frenkel pairs, nearly all in halides, and a like calculation of neutral oxygen vacancies was 0.8 eV off."}, "notes": ["Charges from +1 to −3 were calculated, in a supercell of 48 atoms whose images lie 11.2 Å apart. There, at one mean-value k-point, away from Γ, VASP relaxed 15 defect structures with PBEsol, and then, with r²SCAN+rVV10, the best at each charge that the defect held. A relaxation stops, often at its first step in the second functional, once it is predicted to gain under 4 meV more in the first or 8 meV in the second, and that gain is counted. One that runs out of steps may have up to 50 meV left. The size correction (after Kumagai and Oba) uses a static permittivity of 11.4 to 12.0 by axis.", "H₂ is taken as no richer than at 1000 K and 1 bar, and all else is at 0 K.", "The remaining notes are on the crystal's structure and ground state.", "r²SCAN+rVV10 puts Cu's and Ag's filled d levels too high, so such a compound's gap is typically 0.6 to 1.1 eV too narrow, and can close.", "With spin–orbit coupling a gap in r²SCAN+rVV10 is usually too narrow, so it needn't be nearer the real one than the gap without."], "caution": "Some of these results are doubtful; see the notes after them.", "values": {"host_band_gap_eV": 1.59, "stable_charges": [1, -1], "transition_levels": [{"charges": "+1/-1", "above_valence_band_eV": 0.54, "below_conduction_band_eV": 1.05}], "formation_energy_with_fermi_level_at_valence_band_top_eV": {"+1": 1.44, "-1": 2.51, "-2": 4.76}, "formation_energy_with_fermi_level_in_mid_gap_eV": 1.72, "growth_for_these_energies": {"favours_the_defect": "most", "chemical_potentials_from_elements_at_0_K_eV": {"H": -0.71}, "in_equilibrium_with": ["H₂ gas at 1000 K and 1 bar"]}}, "structure": {"cell": {"a": 6.009, "c": 11.95}, "sites": [["Cu", "2a", 0, 0, 0], ["Cu", "2c", 0, 0.5, 0.25], ["Ga", "2b", 0, 0, 0.5], ["Al", "2d", 0, 0.5, 0.75], ["Te", "8g", 0.2395, 0.2497, 0.1253]], "relaxed_in": "r²SCAN+rVV10", "starting_structure": "a calculated one from the Open Quantum Materials Database"}, "ground_state": {"method": "r²SCAN+rVV10", "program": "our DFT code", "energy_above_hull_meV_per_atom": 1, "magnetic_order": "none"}, "notes_on_the_results": {"notes": ["Aligned by the mean electrostatic potential, HSE06's valence-band top lies 0.43 eV below r²SCAN+rVV10's, and its conduction-band bottom 0.18 eV above r²SCAN+rVV10's, whose gap is 0.98 eV with the supercell's settings. These values leave out spin–orbit coupling, which narrows the ground state's gap by 0.16 eV. Unless it is said below, a deep level stays put while those edges move, so its depth changes by that edge's shift.", "The level (+1/−1) takes more than one electron at once (negative U), and there the charge 0 lies 0.50 eV higher by a hydrogen-like estimate.", "At a charge of +1, it has 1 Cu at 1.69 Å and 1 Te at 1.77 Å. At a charge of −1, it has 1 Al at 1.71 Å and 1 Ga at 1.87 Å.", "With the Fermi level at the valence-band top, the formation energy is 6.94 eV at a charge of −3. By these runs that charge is never stable, and in a larger cell the defect may not keep it.", "At a charge of −2, where it isn't stable, the last carriers may be the band's own, which only so small a cell holds near the defect. Only its likeliest places were calculated, so a lower one may have been missed. Only the nearest neighbours are listed, so longer bonds may be left out."]}, "run_times": {"this_property": ["Our DFT code, r²SCAN single point, 2 runs (8 atoms): 13 s (4×4×4 k-mesh) and 22 s (200 k-points) on 4 vCPUs.", "Our DFT code, r²SCAN single point with band energies, 3 runs (8 atoms): from 12 s (5×5×5 k-mesh, bands at 4 k-points) to 27 s (4×4×4 k-mesh, bands at 62 k-points) on 4 vCPUs (AMD EPYC), summing to 55 s.", "Our DFT code, HSE06 single point with band energies (8 atoms, 75 k-points, bands at 4 k-points): 96 s on 16 vCPUs (AMD EPYC).", "Our DFT code, r²SCAN DFPT Γ-point phonons, permittivity and Born charges with their ground state (8 atoms, 5×5×5 k-mesh, 8×8×8 k-mesh for the density and further k-points of its own for the field's response): 89 s on 16 vCPUs (AMD EPYC).", "pydefect, finite-size charge corrections, 17 runs: 2 to 4 s each on 4 vCPUs, summing to 38 s.", "Its runs, timed or not, include those on the perfect crystal, and any on an element, but not those behind its hull of competing phases."]}}